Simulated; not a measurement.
{"material": "amorphous SiO₂/largely crystalline HfO₂ with an oxide layer of 75% Mo and 25% Dy", "family": "dipole layers between amorphous silica and largely crystalline hafnia", "design": {"dopant": "Mo", "codopant": "Dy", "share": 25}, "added_cations_1e14_per_cm2": {"Dy": 1.81, "Mo": 5.44}, "method": "Learned potentials made this structure. NEP89 quenched the two films, and PET-MAD relaxed them, and then, with every mass set to 25 u, melted the middle of the stack at 5000 K, held it at 3200 K for 4.5 ps, cooled it to 1400 K in 9 ps and then to 100 K, and relaxed it. r²SCAN in our DFT code at 500 eV (PAW, Γ point, dipole correction) then relaxed it for up to 12 steps, towards 0.12 eV/Å. Atoms tagged 0 stayed where the potentials put them, and those tagged 2 moved as one body. The undoped stacks' and crystalline oxides' values were calculated beforehand in our DFT code, with the same PAW files. A threshold shift is the vacuum step of a blank, which is the same stack with a layer of HfO₂, less this stack's. The learned potential is poor for open 4f shells, so it melted Y in place of Dy, and only the DFT relaxation tells the two apart. There Dy is trivalent, with its 4f electrons held in the core, so their levels are left out of the gap.", "check_against_measurements": "This method missed its check: for six elements, differences between mean shifts were 0.32 V off, where 0.25 was allowed and predicting no change gives 0.44. That supports a large change's direction, and not its size. The other quantities are unchecked. Measured with Dy alone, in other stacks: about −0.25 V from a 1 nm cap, of which an unknown share reached the interface (Van Elshocht et al., Journal of Vacuum Science and Technology B 27, 209, 2009). No measured shift was compared for Mo.", "limits": "There is no silicon channel, gate metal or fixed charge, and the layer was put at the interface by hand. The potentials have no explicit long-range electrostatics. PET-MAD's energies favour large dipoles more than r²SCAN's do, so it probably exaggerates differences between layers. The slab's free faces can set its gap. The melt's height is fixed by an assumed volume for each oxide, which the added thickness mostly repeats.", "note": "This is one small glass. Its step scatters from glass to glass by 0.6 to 1.2 V, depending on the layer, so only the mean of many is a prediction. A state's shares are as our DFT code divides it among the atoms, and another division would give other shares.", "caution": "Some of these results are doubtful; see the notes after them.", "zero_of_the_shifts": "The blank only adds HfO₂ to HfO₂, which should shift nothing, yet its vacuum step lies 0.26 ± 0.05 V from that of the stack with no layer, for an unknown cause. So the zero of these shifts is unsure by about that much, and those from the blank were mostly more negative than the measured ones. This layer's mean shift is negative from the blank and positive from the stack with no layer, so the calculation doesn't show which way it moves a threshold.", "threshold_shift_of_all_cells_V": {"mean": -0.153, "standard_error": 0.077, "cells": 123, "mean_from_the_stack_with_no_layer": 0.105}, "r2SCAN": {"vacuum_step_hafnia_less_silica_eV": 0.856, "slab_gap_eV": 1.126, "highest_filled_state_shares": {"Si": 0.0, "O": 0.94, "Hf": 0.05, "Mo": 0.01, "Dy": 0.0}, "lowest_empty_state_shares": {"Si": 0.03, "O": 0.41, "Hf": 0.0, "Mo": 0.56, "Dy": 0.0}, "threshold_shift_V": -2.329, "largest_force_left_eV_per_angstrom": 0.157, "dopants": {"Dy": {"effective_coordination_number": 4.87, "oxygen_bond_angstrom": 2.218, "share_of_its_oxygens_on_Si": 0.45, "share_of_its_oxygens_on_Hf": 0.27}, "Mo": {"effective_coordination_number": 4.55, "oxygen_bond_angstrom": 1.824, "share_of_its_oxygens_on_Si": 0.1, "share_of_its_oxygens_on_Hf": 0.69}}, "Si_O_Si_bridges": 43, "oxygens_on_one_Si": 9, "O_O_bonds": 0}, "structure_from_the_learned_potentials": {"cell_angstrom": [10.5, 10.5, 30.0], "elements": "Si Si O O O O O Si O O Si O O O Si O O O Si O O Si Si O O O O Si O O O O Si O Si O Si O Si O O O O O Si O Si Si Si O O Si Si O O O O O O Si O O O O O Si O Si Si O Si O O O O Hf O Hf Hf Hf O O O O O O Hf Hf Hf O O O Hf Hf Hf O O O O O Hf O O O O Hf Hf O O Hf O Hf O O O Hf Hf O O O Hf Hf O O Hf O Hf Hf O Hf O Hf O O O O O O O O O O O O O Mo O Mo O O Mo Mo O O O O Mo O O O O O O O O O O Dy O Mo O O Dy", "tags": "00011101010000001100100100011011000111101101111110000000010110110001011022212212211211211212211211212222111122221212121212111122212211111111222211111111111111111111111111111", "positions_angstrom": [[7.484, 8.54, 6.033], [7.099, 0.85, 6.021], [1.597, 6.34, 5.69], [3.378, 2.386, 13.366], [5.385, 4.478, 12.004], [5.964, 10.488, 11.841], [4.735, 9.194, 8.699], [1.51, 8.893, 11.343], [6.748, 2.186, 5.155], [10.424, 8.908, 10.978], [2.865, 2.581, 6.158], [6.34, 3.605, 7.266], [8.898, 7.745, 6.08], [1.711, 3.65, 5.721], [1.023, 4.974, 6.332], [5.766, 0.5, 6.921], [2.907, 5.349, 12.137], [8.055, 4.718, 11.742], [5.43, 6.338, 5.796], [4.28, 2.982, 5.518], [6.783, 2.478, 11.051], [6.027, 9.98, 8.172], [9.657, 0.68, 7.852], [9.884, 2.893, 11.39], [5.428, 6.012, 7.412], [2.886, 7.628, 7.647], [1.308, 4.886, 7.934], [4.333, 5.33, 12.896], [1.325, 6.207, 10.229], [9.919, 5.189, 6.14], [6.64, 0.384, 9.361], [0.188, 5.221, 12.397], [6.574, 5.019, 8.048], [10.076, 2.051, 8.646], [5.82, 3.424, 5.725], [1.57, 2.922, 9.947], [6.959, 0.911, 10.847], [3.993, 4.605, 14.38], [1.473, 6.049, 11.845], [6.456, 7.503, 5.367], [1.702, 2.44, 21.273], [9.919, 4.573, 9.484], [7.07, 8.876, 7.581], [1.633, 7.591, 12.329], [6.692, 4.128, 11.118], [6.454, 4.728, 9.625], [9.437, 4.125, 12.449], [3.51, 3.052, 14.793], [9.116, 9.538, 10.37], [3.097, 2.569, 7.757], [2.08, 8.963, 5.561], [1.762, 10.338, 6.392], [2.645, 7.499, 6.043], [8.332, 1.097, 7.041], [2.472, 10.2, 7.835], [7.482, 9.965, 5.221], [10.321, 6.966, 8.091], [2.465, 8.736, 10.009], [4.007, 6.961, 5.353], [0.454, 5.739, 8.993], [1.899, 10.249, 12.034], [2.395, 1.121, 5.637], [9.42, 9.969, 8.864], [3.824, 1.497, 10.215], [0.201, 0.15, 6.721], [9.241, 6.435, 6.97], [7.943, 5.784, 7.661], [10.423, 3.071, 9.875], [3.154, 8.936, 8.569], [8.447, 0.308, 11.189], [2.848, 2.254, 9.295], [5.884, 4.93, 5.069], [5.696, 4.183, 22.915], [5.698, 7.683, 22.908], [8.224, 0.69, 23.109], [0.475, 7.763, 20.795], [8.221, 7.688, 23.106], [4.439, 0.683, 24.492], [5.666, 0.795, 20.669], [9.689, 4.185, 24.504], [2.969, 7.68, 23.099], [6.796, 2.46, 21.221], [1.112, 5.925, 21.367], [0.449, 0.696, 22.911], [6.95, 7.525, 19.216], [6.925, 5.919, 21.258], [4.441, 4.181, 24.498], [8.281, 9.248, 19.655], [3.304, 5.914, 19.165], [5.729, 2.435, 24.872], [3.806, 7.712, 15.907], [0.445, 4.183, 22.921], [9.69, 7.686, 24.493], [0.329, 4.0, 20.845], [10.275, 10.168, 17.297], [3.29, 2.429, 24.927], [1.776, 9.312, 21.229], [9.73, 2.346, 20.971], [0.481, 9.438, 24.855], [4.955, 1.801, 18.999], [1.858, 9.434, 23.388], [0.447, 7.682, 22.91], [2.973, 0.686, 23.102], [3.291, 9.431, 24.913], [8.499, 5.776, 17.392], [0.256, 0.722, 20.549], [4.939, 5.996, 15.622], [6.217, 10.402, 16.046], [8.54, 5.941, 24.926], [9.693, 0.687, 24.496], [5.7, 0.693, 22.913], [1.854, 2.433, 23.401], [8.446, 9.262, 17.411], [5.729, 9.434, 24.86], [6.719, 0.048, 18.92], [7.106, 5.936, 23.397], [5.176, 3.36, 17.551], [8.221, 4.186, 23.118], [4.316, 7.699, 19.009], [3.291, 5.936, 24.924], [5.539, 7.704, 20.723], [7.108, 9.438, 23.396], [3.419, 10.15, 14.498], [7.919, 8.401, 10.458], [2.911, 9.202, 19.416], [6.706, 4.641, 18.966], [4.438, 7.68, 24.487], [1.853, 5.93, 23.4], [8.542, 9.437, 24.924], [5.773, 4.228, 20.857], [0.48, 5.938, 24.872], [7.105, 2.437, 23.403], [4.49, 9.548, 20.718], [1.856, 7.362, 19.312], [6.941, 9.446, 21.215], [8.88, 1.022, 16.277], [0.875, 2.108, 18.815], [3.381, 9.962, 17.444], [0.96, 9.753, 18.813], [4.001, 5.304, 17.248], [8.542, 2.436, 24.931], [5.729, 5.935, 24.864], [0.481, 2.433, 24.874], [2.97, 4.182, 23.115], [4.368, 4.089, 19.37], [1.246, 2.639, 17.113], [9.356, 7.44, 19.592], [6.604, 8.609, 11.771], [6.983, 2.332, 17.267], [0.987, 1.072, 16.333], [7.344, 0.458, 17.164], [2.905, 9.243, 15.912], [9.312, 0.456, 18.99], [9.277, 4.902, 19.875], [1.139, 8.965, 16.05], [4.362, 6.001, 20.905], [3.076, 2.536, 19.817], [4.976, 6.59, 13.645], [7.218, 8.121, 13.255], [2.108, 3.319, 15.545], [2.767, 0.784, 19.787], [9.065, 3.711, 13.938], [1.966, 4.28, 19.586], [4.647, 2.542, 15.782], [3.056, 2.739, 17.81], [4.249, 2.511, 21.243], [10.356, 3.715, 16.927], [8.361, 3.655, 15.982], [9.705, 9.511, 21.061], [8.07, 5.931, 19.047], [5.314, 7.636, 11.285], [6.376, 4.751, 16.084], [3.725, 0.626, 12.418]]}, "structure_after_r2SCAN": {"cell_angstrom": [10.5, 10.5, 30.0], "elements": "Si Si O O O O O Si O O Si O O O Si O O O Si O O Si Si O O O O Si O O O O Si O Si O Si O Si O O O O O Si O Si Si Si O O Si Si O O O O O O Si O O O O O Si O Si Si O Si O O O O Hf O Hf Hf Hf O O O O O O Hf Hf Hf O O O Hf Hf Hf O O O O O Hf O O O O Hf Hf O O Hf O Hf O O O Hf Hf O O O Hf Hf O O Hf O Hf Hf O Hf O Hf O O O O O O O O O O O O O Mo O Mo O O Mo Mo O O O O Mo O O O O O O O O O O Dy O Mo O O Dy", "tags": "00011101010000001100100100011011000111101101111110000000010110110001011022212212211211211212211211212222111122221212121212111122212211111111222211111111111111111111111111111", "positions_angstrom": [[7.484, 8.54, 6.033], [7.099, 0.85, 6.021], [1.597, 6.34, 5.69], [3.404, 2.348, 13.163], [5.436, 4.508, 11.908], [6.002, 10.46, 11.814], [4.735, 9.194, 8.699], [1.482, 8.885, 11.324], [6.748, 2.186, 5.155], [10.411, 8.817, 10.906], [2.865, 2.581, 6.158], [6.34, 3.605, 7.266], [8.898, 7.745, 6.08], [1.711, 3.65, 5.721], [1.023, 4.974, 6.332], [5.766, 0.5, 6.921], [2.988, 5.41, 12.149], [8.126, 4.683, 11.74], [5.43, 6.338, 5.796], [4.28, 2.982, 5.518], [6.832, 2.46, 11.037], [6.027, 9.98, 8.172], [9.657, 0.68, 7.852], [9.927, 2.854, 11.371], [5.428, 6.012, 7.412], [2.886, 7.628, 7.647], [1.308, 4.886, 7.934], [4.442, 5.354, 12.868], [1.375, 6.183, 10.221], [9.919, 5.189, 6.14], [6.65, 0.39, 9.343], [0.258, 5.182, 12.365], [6.574, 5.019, 8.048], [10.076, 2.051, 8.646], [5.82, 3.424, 5.725], [1.601, 2.913, 9.926], [6.993, 0.89, 10.841], [4.21, 4.498, 14.27], [1.532, 6.043, 11.849], [6.456, 7.503, 5.367], [2.01, 2.158, 21.004], [9.941, 4.567, 9.484], [7.07, 8.876, 7.581], [1.629, 7.595, 12.315], [6.764, 4.112, 11.108], [6.531, 4.708, 9.609], [9.512, 4.079, 12.446], [3.648, 2.965, 14.603], [9.114, 9.503, 10.338], [3.097, 2.569, 7.757], [2.08, 8.963, 5.561], [1.762, 10.338, 6.392], [2.645, 7.499, 6.043], [8.332, 1.097, 7.041], [2.472, 10.2, 7.835], [7.482, 9.965, 5.221], [10.321, 6.966, 8.091], [2.481, 8.726, 10.008], [4.007, 6.961, 5.353], [0.467, 5.742, 9.005], [1.81, 10.281, 11.957], [2.395, 1.121, 5.637], [9.426, 9.954, 8.835], [3.842, 1.399, 10.144], [0.201, 0.15, 6.721], [9.241, 6.435, 6.97], [7.943, 5.784, 7.661], [10.455, 3.065, 9.871], [3.154, 8.936, 8.569], [8.485, 0.285, 11.153], [2.87, 2.224, 9.292], [5.884, 4.93, 5.069], [6.055, 3.886, 22.637], [6.058, 7.386, 22.631], [8.583, 0.392, 22.831], [0.772, 7.485, 20.512], [8.58, 7.39, 22.828], [4.799, 0.386, 24.214], [5.995, 0.492, 20.417], [10.048, 3.888, 24.226], [3.329, 7.383, 22.822], [7.116, 2.164, 20.942], [1.67, 5.63, 20.99], [0.808, 0.399, 22.633], [7.2, 7.252, 18.926], [7.249, 5.624, 20.951], [4.8, 3.884, 24.22], [8.59, 8.951, 19.393], [3.419, 5.607, 19.106], [6.089, 2.138, 24.594], [3.722, 7.41, 15.782], [0.804, 3.886, 22.643], [10.049, 7.389, 24.215], [0.589, 3.715, 20.603], [10.622, 10.282, 17.195], [3.649, 2.132, 24.649], [2.099, 9.005, 20.965], [10.047, 2.08, 20.756], [0.84, 9.14, 24.577], [5.195, 1.51, 18.793], [2.217, 9.136, 23.11], [0.806, 7.385, 22.633], [3.333, 0.389, 22.824], [3.65, 9.134, 24.635], [8.713, 5.513, 17.204], [0.518, 0.401, 20.357], [5.113, 5.813, 15.626], [6.591, 10.101, 15.711], [8.899, 5.644, 24.648], [10.052, 0.39, 24.218], [6.059, 0.396, 22.635], [2.213, 2.136, 23.123], [8.85, 9.17, 17.15], [6.088, 9.137, 24.582], [6.934, -0.281, 18.611], [7.465, 5.638, 23.12], [5.332, 3.057, 17.32], [8.58, 3.889, 22.84], [4.528, 7.353, 18.818], [3.65, 5.639, 24.646], [5.81, 7.42, 20.463], [7.467, 9.14, 23.118], [3.653, 9.834, 14.23], [7.896, 8.397, 10.382], [3.175, 8.928, 19.145], [6.958, 4.322, 18.725], [4.797, 7.383, 24.21], [2.212, 5.633, 23.122], [8.901, 9.139, 24.646], [6.063, 3.903, 20.594], [0.839, 5.641, 24.594], [7.465, 2.14, 23.125], [4.776, 9.284, 20.422], [2.071, 7.127, 18.966], [7.24, 9.147, 20.935], [9.142, 1.031, 16.197], [0.916, 1.512, 18.332], [3.603, 9.739, 17.195], [1.134, 9.413, 18.66], [4.133, 5.036, 17.133], [8.901, 2.138, 24.654], [6.088, 5.637, 24.586], [0.841, 2.136, 24.597], [3.329, 3.885, 22.837], [4.56, 3.784, 19.186], [1.482, 2.477, 16.863], [9.6, 7.127, 19.388], [6.622, 8.582, 11.743], [7.087, 2.027, 17.04], [1.252, 1.02, 15.86], [7.609, 0.189, 16.921], [3.031, 9.028, 15.692], [9.468, 0.226, 18.94], [9.553, 4.629, 19.663], [1.274, 8.924, 15.836], [4.669, 5.69, 20.706], [3.365, 2.222, 19.606], [5.112, 6.564, 13.654], [7.288, 8.054, 13.18], [2.297, 3.352, 15.383], [2.949, 0.503, 19.475], [9.175, 3.605, 13.908], [2.104, 3.802, 19.172], [4.779, 2.318, 15.512], [3.278, 2.354, 17.582], [4.543, 2.17, 21.029], [10.614, 3.596, 16.824], [8.568, 3.412, 15.984], [9.995, 9.172, 20.857], [8.301, 5.645, 18.871], [5.324, 7.602, 11.303], [6.514, 4.498, 15.982], [3.72, 0.512, 12.366]]}, "notes_on_the_results": {"known_limit": "Where our DFT code holds a lanthanide's 4f shell in the core, it uses pslibrary's PAW files with an added f projector. That projector was set by agreement with VASP, so a repeat in VASP isn't wholly independent. "}, "run_times": ["melt and quench of 2 cells with the learned potential PET-MAD, 64 runs (173 atoms): 3,286 to 8,444 s each on 4 vCPUs (AMD EPYC, Intel Xeon).", "r²SCAN relaxation in our DFT code, 126 runs (173 atoms): 131 to 970 s each on 16 vCPUs (AMD EPYC, Intel Xeon).", "HSE06 single point in our DFT code, 4 runs (173 atoms): 811 to 1,374 s each on 16 vCPUs (AMD EPYC, Intel Xeon)."]}